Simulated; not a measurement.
{"formula": "PrP3O9", "space_group": "C222_1", "property": "Pockels effect", "method": {"name": "r²SCAN perturbation theory for χ⁽²⁾, the Raman tensors, the Born charges and the vibrations at Γ, in a clamped cell at 0 K and at low optical frequency", "program": "Our DFT code, with our own scripts for combining those by Veithen, Gonze and Ghosez's formula", "known_error": "In our tests on ten bulk crystals with gaps over 1.5 eV in r²SCAN, a main entry was typically 16% from the measured one and 0.6 to 1.3 times it, but three or four times off against films of AlN and GaN, and other entries were rougher."}, "notes": ["r is in Voigt's notation, with x, y and z along a, b and c. Symmetry gives the entries that aren't listed, and all change sign in the inverted crystal.", "Each largest value is over all polarisations of the light and directions of the field. The field's sense, which isn't given, is the one that makes r positive, and its parts' signs follow that.", "A field E changes the refractive index n by −n³rE/2.", "The tests that give the known error had no compound of Pr.", "The remaining notes are on the crystal's structure and ground state.", "Pr is calculated as trivalent, with its 4f electrons held in the core, so their moment and levels are left out. Its PAW file is pslibrary's, regenerated with an added f projector that was set by agreement with VASP.", "Pr's filled 4f level can really lie above the anions' bands, and narrow the gap greatly.", "The gap in r²SCAN is usually too narrow, unless a real 4f level lies inside it."], "caution": "The crystal's structure or ground state is in some doubt; see the notes after the results.", "structure": {"cell": {"a": 8.601, "b": 11.269, "c": 7.361}, "sites": [["Pr", "4a", 0.1241, 0, 0], ["P", "4a", 0.7482, 0, 0], ["P", "8c", 0.009, 0.3259, 0.5475], ["O", "4b", 0, 0.6233, 0.25], ["O", "8c", 0.0213, 0.1968, 0.9583], ["O", "8c", 0.1387, 0.3914, 0.0421], ["O", "8c", 0.1527, 0.3731, 0.4631], ["O", "8c", 0.1539, 0.0196, 0.3333]], "relaxed_in": "r²SCAN", "starting_structure": "a measured one from the Crystallography Open Database"}, "values": {"largest_r_pm_per_V": 1.04, "largest_n3r_pm_per_V": 4.6, "largest_n3r_over_the_permittivity_along_the_field_pm_per_V": 0.66, "of_the_largest_r": {"light_polarised": "at θ = 90° from z and φ = 45° from x", "field": "along c", "electrons_part_pm_per_V": 0.22, "ions_part_pm_per_V": 0.82, "clamped_permittivity_along_the_field": 6.95, "vibrations_that_give_most": [{"frequency_cm-1": 42, "part_pm_per_V": 0.54, "kinetic_energy": "48% on O, 31% on Pr and 21% on P"}, {"frequency_cm-1": 340, "part_pm_per_V": 0.2, "kinetic_energy": "88% on O and 12% on P"}]}, "r_pm_per_V": {"r63": -1.04, "r41": -0.49, "r52": -0.31}, "electrons_parts_pm_per_V": {"r63": -0.22, "r41": -0.23, "r52": -0.23}, "ions_parts_pm_per_V": {"r63": -0.82, "r41": -0.26, "r52": -0.08}, "refractive_indices_for_light_polarised": {"along a": 1.65, "along b": 1.635, "along c": 1.596}}, "ground_state": {"method": "r²SCAN", "program": "our DFT code", "energy_above_hull_meV_per_atom": 0, "magnetic_order_without_4f_moments": "none"}, "notes_on_the_results": {"notes": ["The electrons' response keeps r²SCAN's own gap, which is about 6.3 eV on its k-mesh, though a mesh can miss the band edges. The cell is clamped, as above its acoustic resonances, so the part that a piezoelectric strain adds is left out.", "An assumed error of 0.06 eV/Å² in the force constants could change the largest r by about 0.25 pm/V.", "The product n³r is largest for about the same light and field as r.", "The ratio of n³r to the clamped permittivity along the field is largest for about the same light and field as r.", "The remaining notes are on the crystal's structure and ground state.", "Learned potentials relaxed some other structures of this formula and put them higher, and DFT didn't calculate them, so one may still be lower."]}, "run_times": {"this_property": ["Our DFT code, r²SCAN DFPT Raman tensors and χ⁽²⁾ with their ground state (26 atoms, 3×3×3 k-mesh, 4×4×4 k-mesh for the field's response in a reduced basis): 11 min on 16 vCPUs (AMD EPYC).", "Our DFT code, r²SCAN DFPT Γ-point phonons, permittivity and Born charges with their ground state (26 atoms, 36 k-points, 48-point k-mesh for the field's response in a reduced basis): 10 min on 16 vCPUs (AMD EPYC).", "Together these used 5.7 vCPU-hours."]}}